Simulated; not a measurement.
{"formula": "Sb2Se3", "space_group": "Pnma", "property": "the elastic constants, and the bulk, shear and Young's moduli, in a hybrid", "method": {"name": "small strains in a hybrid, starting from the crystal as relaxed in B3LYP", "program": "dft", "run_in": "B3LYP", "as_run": ["The DFT code strained the relaxed crystal in B3LYP. Its stresses are corrected for a coarse k-mesh by runs of r²SCAN."], "by_quantity": ["elastic constant C₁₁, elastic constant C₁₂, elastic constant C₁₃, elastic constant C₃₃, elastic constant C₄₄, elastic constant C₆₆: B3LYP; from a calculation that gave no moduli"], "in_general": "The crystal is strained slightly along each independent direction, in the hybrid that relaxed it and its own magnetic order. Each cell's atoms are relaxed on a coarse k-mesh, and r²SCAN's change of stress on a fine one corrects for that, except in a magnetic or correlated insulator, or where a strain nearly closes r²SCAN's gap. The moduli are Hill's means at 0 K. The DFT code relaxes the crystal and each strained cell's atoms, and gives the stresses. Our own scripts combine them and fit the constants."}, "notes": ["The DFT code strained the relaxed crystal in B3LYP. Its stresses are corrected for a coarse k-mesh by runs of r²SCAN."], "caution": "Some of these results are doubtful; see the notes after them.", "values": {"bulk_modulus_in_GPa": null, "shear_modulus_in_GPa": null, "Young's_modulus_in_GPa": null}, "structure": {"cell": {"a": 14.204, "b": 4.051, "c": 12.209}, "sites": [["Sb", "4c", 0.0517, 0.25, 0.1687], ["Sb", "4c", 0.3787, 0.25, 0.9642], ["Se", "4c", 0.0438, 0.25, 0.6242], ["Se", "4c", 0.1871, 0.25, 0.3178], ["Se", "4c", 0.3729, 0.25, 0.5546]], "relaxed_in": "B3LYP", "starting_structure": "a measured one from the Crystallography Open Database"}, "notes_on_the_results": {"notes": ["Elastic constants in GPa (atoms relaxed under strains of about 1%, x along a and y in the plane of a and b): C₁₁ = 4.1, C₁₂ = 3.4, C₁₃ = 3.7, C₂₂ = 60.0, C₂₃ = 6.7, C₃₃ = 10.0, C₄₄ = 8.7, C₅₅ = 4.3, C₆₆ = −1.2.", "The crystal is mechanically unstable, and has no moduli: the strain ε₆ lowers its energy. That strain's stiffness is so near zero that a small error could reverse this."], "on_the_method": {"caveats": ["The crystal is mechanically unstable, and has no moduli: the strain ε₆ lowers its energy. That strain's stiffness is so near zero that a small error could reverse this.", "Its layers, chains or molecules are all but unbound in this functional, so its volume probably depends on where the relaxation stopped."]}}, "run_times": {"this_calculation": ["r²SCAN relaxation in a fixed cell for the elastic constants, 7 runs (20 atoms, 24 k-points): from 58 s (7 steps) to 2.1 min (9 steps) on 16 vCPUs, summing to 9.2 min.", "B3LYP relaxation in a fixed cell for the elastic constants, 6 runs (20 atoms, 4 k-points): from 4.9 min (6 steps) to 11 min (7 steps) on 16 vCPUs, summing to 52 min.", "r²SCAN single point for the elastic constants, 12 runs (20 atoms): from 8 s (4 k-points) to 63 s (24 k-points) on 4 vCPUs, summing to 5.0 min.", "Together these used 17 vCPU-hours."]}}